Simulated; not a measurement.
{"formula": "CsTl2In3F12", "space_group": "R-3m", "property": "orbital make-up of the electronic states", "method": {"name": "r²SCAN, with Löwdin's projections of the states", "program": "our DFT code", "known_error": "In our tests on 61 crystals, our DFT code and VASP agreed within 0.05 eV on a centre and 1 point on a share nine times in ten, but another choice of orbitals often changes a share by 10 to 60% of itself, and typically moves a centre by 0.1 eV, or by 0.3 for an early metal's d and 0.7 for a metal's p."}, "notes": ["Our DFT code projects the states on free atoms' orbitals, made orthogonal by Löwdin's method, and our own script averages over energy, so counts and shares are approximate.", "A shell's centre is the mean energy of the middle 80% of its filled states, over all its element's atoms, and its marks are the means around their 10% and 90% points. Its count includes its share of the bonds, so a formally empty shell has one too.", "What a shell has below the lowest energy that is counted, as in the 2s bands of N, O and F, is left out, so its count can be short.", "Energies are from the valence-band top, and states are counted down to −12 eV, or −17 for Cs 5p, Tl 6s and In 5s. A shell may have gaps between its marks, so its centre is a mean and needn't be a level. Weight in a distant band can pull a mark far out, and the centre too.", "The shares of the highest filled and the lowest empty state are means over any states that are degenerate with them. Those within 0.3 eV can differ, since a flatter band nearby can outweigh that state.", "The rest of the states lies in shells that aren't named, such as most elements' outer s, or in no orbital, as between the atoms. Most metals' empty p shells aren't projected on, so their neighbours' counts and shares take in part of that weight.", "The empty d shell of Cs isn't projected on, so the other atoms' shares take in part of that weight.", "These states are calculated without spin–orbit coupling, which would split Cs 5p, In 5p and Tl 6p.", "The remaining notes are on the crystal's structure and ground state.", "Without spin–orbit coupling, the gap in r²SCAN of a halide of Tl or Pb is typically about 10% too narrow."], "structure": {"cell": {"a": 7.973, "c": 19.254}, "sites": [["Cs", "3a", 0, 0, 0], ["Tl", "6c", 0, 0, 0.3585], ["In", "9d", 0.5, 0, 0.5], ["F", "18h", 0.1232, 0.8768, 0.1448], ["F", "18h", 0.1327, 0.8673, 0.7307]], "relaxed_in": "r²SCAN", "starting_structure": "a calculated one from the Alexandria database"}, "values": {"filled_shells": {"Cs 5p": {"electrons_per_atom": 5.9, "centre_eV": -4.85, "lower_mark_eV": -5.1, "upper_mark_eV": -3.0}, "Tl 6s": {"electrons_per_atom": 1.9, "centre_eV": -1.18, "lower_mark_eV": -3.8, "upper_mark_eV": 0.0}, "Tl 6p": {"electrons_per_atom": 0.4, "centre_eV": -1.66, "lower_mark_eV": -3.7, "upper_mark_eV": 0.0}, "In 5s": {"electrons_per_atom": 0.4, "centre_eV": -5.12, "lower_mark_eV": -5.6, "upper_mark_eV": -2.9}, "In 5p": {"electrons_per_atom": 0.5, "centre_eV": -3.4, "lower_mark_eV": -4.9, "upper_mark_eV": -1.9}, "F 2p": {"electrons_per_atom": 5.6, "centre_eV": -2.25, "lower_mark_eV": -4.3, "upper_mark_eV": -1.3}}, "shares_within_0.3_eV_of_the_valence_band_top_percent": {"Tl 6s": 57, "F 2p": 32, "Tl 6p": 6, "In 5p": 1, "In 5s": 1, "the rest": 3}, "shares_within_0.3_eV_of_the_conduction_band_bottom_percent": {"In 5s": 48, "Tl 6p": 23, "F 2p": 14, "In 5p": 2, "Tl 6s": 1, "the rest": 13}, "shares_of_the_highest_filled_state_percent": {"Tl 6s": 59, "F 2p": 32, "Tl 6p": 6, "In 5p": 1, "In 5s": 1, "the rest": 2}, "shares_of_the_lowest_empty_state_percent": {"In 5s": 49, "Tl 6p": 26, "F 2p": 12, "the rest": 12}}, "ground_state": {"method": "r²SCAN", "program": "our DFT code", "energy_above_hull_meV_per_atom": 19, "magnetic_order": "none"}, "notes_on_the_results": {"notes": ["The highest energy at which Cs 5p holds most of the states is −4.82 eV, with no empty range between that and the next filled states."]}, "run_times": {"this_property": ["Our DFT code, r²SCAN single point with density of states (18 atoms, 4×4×4 k-mesh, 9×9×9 k-mesh for the density of states): 29 s on 16 vCPUs (Intel Xeon)."]}}